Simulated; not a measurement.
{"formula": "SmMo2SbO9", "space_group": "C2/c", "property": "band gap", "method": {"name": "HSE06, without phonons or spin–orbit coupling, but for the values that name the coupling", "program": "our DFT code"}, "notes": ["HSE06's band edges were sought on its k-mesh, at points where the ground state's bands lie at or near their edges, and where its own levels pointed to a narrower gap. So a place that symmetry doesn't fix is usually taken from those bands, and is only rough.", "Real 4f levels can lie within the gap, and absorb light below it.", "Coordinates of k are in the reciprocal axes of the conventional cell.", "The remaining notes are on the crystal's structure and ground state.", "Sm is calculated as trivalent, with its 4f electrons held in the core, so their moment and levels are left out. Its PAW file is pslibrary's, regenerated with an added f projector that was set by agreement with VASP.", "Sm's empty 4f level may really lie below the conduction band, and narrow the gap.", "The ground state's values with spin–orbit coupling are our DFT code's without it, plus the changes that VASP finds in r²SCAN, since our DFT code can't add it with our PAW files that hold 4f electrons in the core."], "structure": {"cell": {"a": 13.029, "b": 14.312, "c": 10.843, "beta": 123.77}, "sites": [["Sm", "4e", 0, 0.1249, 0.25], ["Sm", "4e", 0, 0.6729, 0.25], ["Mo", "8f", 0.1541, 0.1058, 0.0274], ["Mo", "8f", 0.247, 0.1877, 0.6969], ["Sb", "8f", 0.1347, 0.4843, 0.536], ["O", "8f", 0.0183, 0.4426, 0.6001], ["O", "8f", 0.0798, 0.0159, 0.9001], ["O", "8f", 0.0846, 0.2122, 0.9385], ["O", "8f", 0.1208, 0.262, 0.277], ["O", "8f", 0.1385, 0.0869, 0.1771], ["O", "8f", 0.1411, 0.1632, 0.5094], ["O", "8f", 0.18, 0.2672, 0.7556], ["O", "8f", 0.189, 0.4084, 0.9254], ["O", "8f", 0.2089, 0.4211, 0.1985]], "relaxed_in": "r²SCAN", "starting_structure": "a calculated one from the Materials Project"}, "values": {"band_gap_eV": 4.26, "gap_type": "indirect", "valence_top_at": "Γ", "conduction_bottom_at": "near k = (0.42, 0, 0.12)", "least_direct_gap_eV": 4.3, "least_direct_gap_at": "near k = (0.37, 0, 0.12)", "band_gap_with_spin_orbit_eV": 4.25, "least_direct_gap_with_spin_orbit_eV": 4.29}, "ground_state": {"method": "r²SCAN", "program": "our DFT code", "energy_above_hull_meV_per_atom": 0, "band_gap_eV": 3.48, "band_gap_with_spin_orbit_eV": 3.47, "magnetic_order_without_4f_moments": "none"}, "notes_on_the_results": {"notes": ["At their nearest, the two edges' k-points lie 0.30 Å⁻¹ apart.", "The gap with spin–orbit coupling is HSE06's, less the 0.01 eV that the coupling takes from the gap in VASP's r²SCAN on this structure. That is only an estimate. The least direct gap with it is estimated in the same way. The coupling can't be added in our DFT code, since our PAW files with 4f electrons in the core are only scalar-relativistic."], "on_the_method": {"known_error": "In our tests on 35 oxides of early transition metals to which it gave over 4 eV, HSE06's gap was always wider than the measured one, mostly an edge of absorption, by 1.0 eV on average."}}, "run_times": {"this_property": ["Our DFT code, HSE06 single point with band energies (52 atoms, 9 k-points, bands at 7 k-points): 9.4 min on 32 vCPUs (AMD EPYC)."]}}